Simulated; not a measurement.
{"formula": "Cs2RbPaF8", "space_group": "I-4m2", "property": "band gap", "method": {"name": "HSE06, without phonons or spin–orbit coupling, but for the values that name the coupling", "program": "dft", "known_error": "In our three tests on gaps that end in an empty f level, HSE06 without spin–orbit coupling lay 0 to 1.1 eV above the measured optical gap."}, "notes": ["The change that spin–orbit coupling makes to the gap is from HSE06 made self-consistent with it.", "Coordinates of k are in the reciprocal axes of the conventional cell.", "The remaining notes are on the crystal's structure and ground state.", "Few compounds of Pa have been made, so a missing competing phase is likelier than usual."], "values": {"band_gap_eV": 6.75, "gap_type": "indirect, but nearly direct", "valence_top_at": "zone-boundary point k = (0.5, 0.5, 0)", "conduction_bottom_at": "Γ", "least_direct_gap_eV": 6.76, "least_direct_gap_at": "zone-boundary point k = (0.5, 0.5, 0)", "band_gap_with_spin_orbit_eV": 6.55, "gap_type_with_spin_orbit": "direct, or nearly so", "least_direct_gap_with_spin_orbit_eV": 6.55}, "structure": {"cell": {"a": 6.458, "c": 12.291}, "sites": [["Cs", "2a", 0, 0, 0], ["Cs", "2c", 0, 0.5, 0.25], ["Rb", "2b", 0, 0, 0.5], ["Pa", "2d", 0, 0.5, 0.75], ["F", "16j", 0.1955, 0.2992, 0.6457]], "relaxed_in": "r²SCAN", "starting_structure": "a calculated one from the Alexandria database"}, "ground_state": {"method": "r²SCAN", "program": "dft", "energy_above_hull_meV_per_atom": 7, "band_gap_eV": 5.08, "band_gap_with_spin_orbit_eV": 4.85, "magnetic_order": "none"}, "run_times": {"this_property": ["HSE06 single point with band energies, 2 runs (12 atoms): 17 s (16 k-points, bands at 2 k-points) and 41 s (3×3×3 k-mesh, bands at 7 k-points) on 16 vCPUs (AMD EPYC).", "HSE06+SOC single point with band energies (12 atoms, 16 k-points, bands at 2 k-points): 71 s on 16 vCPUs (AMD EPYC).", "Together these used 34 vCPU-minutes."]}}